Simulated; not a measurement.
{"formula": "MnPt", "space_group": "P4/mmm", "property": "lattice thermal conductivity", "of": {"temperature_K": 300}, "method": {"name": "the phonons' Boltzmann equation with three-phonon, four-phonon and isotope scattering but none by electrons or spins, and wave-like tunnelling between branches, on forces from r²SCAN", "program": "The DFT code, phono3py 4.13 and FourPhonon 1.3, with our own scripts for the force constants", "known_error": "In our test on six metals, against the lattice's part in published calculations that have the electrons' scattering, three came within 15% and three were about 2 to 4 times too high, and four carbides and nitrides that we checked for their high values were 4 to 9 times too high."}, "notes": ["The conductivity is a mean over directions, for the perfect lattice as it is at 0 K, whether or not that survives to this temperature.", "The force constants were fitted to the forces in 78 randomly displaced supercells, without the long-range forces of Born charges, which need a gap.", "The forces are those of its antiferromagnetic order at 0 K. Heat that the spins carry is left out, and so is their scattering of phonons.", "In r²SCAN the crystal has no gap, or one of under 0.1 eV. Heat that electrons carry, which is most of a good metal's, is left out, and so is their scattering of phonons. In our test, InAs, InSb and black phosphorus, whose calculated gaps are under 0.1 eV, came within 13% of their measured conductivities. Cu, TiC and θ-TaN came within 15% of the lattice's part in published calculations that have that scattering, but W was 4 times as high. Al was about 2 to 3.5 times as high as published even without it.", "The strongest bonds set the cubic forces' share, which says little of a loosely held atom.", "The carriers' medians are weighted by the heat that each mode carries, and that of the free path needn't be the product of the other two. These medians follow whichever modes still carry the heat, so more scattering can raise them.", "Branches are counted from the lowest at each wavevector.", "The phonons' mesh has 10,051 wavevectors, and a listed mode's share of the heat is that of all its equivalent wavevectors together. The modes nearest Γ also stand for the longer waves that the mesh misses, so their shares, and those of the lowest frequencies, depend on the mesh.", "The grains' walls are taken to scatter every phonon.", "The heat capacity and the diffusivity too are the vibrations' alone.", "The supercells' electrons are smeared by 0.2 eV, which weakens any anomaly that comes from the Fermi surface.", "Wavevectors q are in the reciprocal axes of the conventional cell.", "The values leave out spin–orbit coupling.", "The remaining notes are on the crystal's structure and ground state.", "r²SCAN can give a metal moments that are too large, or that the real one lacks, and can choose the wrong order.", "r²SCAN's large moments on Mn made several metals' volumes over 5% too large in our tests."], "structure": {"cell": {"a": 2.834, "c": 3.659}, "sites": [["Mn", "1a", 0, 0, 0], ["Pt", "1d", 0.5, 0.5, 0.5]], "relaxed_in": "r²SCAN", "starting_structure": "a measured one from the Crystallography Open Database"}, "values": {"conductivity_W_per_m_K": 11, "conductivity_by_axis_W_per_m_K": {"a": 11, "b": 11, "c": 11}, "isotopically_pure_conductivity_W_per_m_K": 11, "conductivity_in_100_nm_grains_W_per_m_K": 7.4, "lattice_thermal_diffusivity_mm2_per_s": 4.2, "isochoric_heat_capacity_MJ_per_m3_K": 2.68, "heat_carriers": {"median_free_path_nm": 31, "median_speed_km_per_s": 2.2, "median_lifetime_ps": 14, "percent_of_heat_capacity_that_carries_half_the_heat": 2.7}, "frequency_below_which_heat_is_carried_cm-1": {"50%": 72, "90%": 139}, "percent_of_heat_by_frequency_cm-1": {"0 to 20": 5, "20 to 40": 20, "40 to 60": 13, "60 to 80": 21, "80 to 100": 17, "100 to 120": 8, "120 to 140": 5, "140 to 160": 1, "160 to 180": 2, "180 to 200": 3, "over 200": 4}, "percent_of_heat_by_branch": {"1": 30, "2": 23, "3": 39, "4": 5, "5": 3, "6": 1}, "modes_that_carry_the_most_heat": [{"branch": 3, "at": "q = (0, 0, 1/19)", "equivalent_wavevectors": 2, "frequency_cm-1": 21, "speed_km_per_s": 4.3, "lifetime_ps": 950, "percent_of_heat": 8.1}, {"branch": 3, "at": "q = (1/23, 0, 0)", "equivalent_wavevectors": 4, "frequency_cm-1": 23, "speed_km_per_s": 4.5, "lifetime_ps": 160, "percent_of_heat": 3.2}, {"branch": 1, "at": "q = (1/23, 0, 1/19)", "equivalent_wavevectors": 8, "frequency_cm-1": 16, "speed_km_per_s": 2.2, "lifetime_ps": 200, "percent_of_heat": 1.6}, {"branch": 3, "at": "q = (1/23, 0, 1/19)", "equivalent_wavevectors": 8, "frequency_cm-1": 34, "speed_km_per_s": 4.7, "lifetime_ps": 36, "percent_of_heat": 1.3}, {"branch": 3, "at": "q = (1/23, 1/23, 0)", "equivalent_wavevectors": 4, "frequency_cm-1": 31, "speed_km_per_s": 4.2, "lifetime_ps": 70, "percent_of_heat": 1.0}, {"branch": 3, "at": "q = (2/23, 1/23, 0)", "equivalent_wavevectors": 8, "frequency_cm-1": 49, "speed_km_per_s": 4.1, "lifetime_ps": 38, "percent_of_heat": 0.8}, {"branch": 3, "at": "q = (0, 0, 3/19)", "equivalent_wavevectors": 2, "frequency_cm-1": 60, "speed_km_per_s": 3.7, "lifetime_ps": 200, "percent_of_heat": 0.8}, {"branch": 1, "at": "q = (1/23, 1/23, 1/19)", "equivalent_wavevectors": 8, "frequency_cm-1": 19, "speed_km_per_s": 2.4, "lifetime_ps": 94, "percent_of_heat": 0.8}], "heat_capacity_weighted_anharmonic_linewidth_percent_of_frequency": 0.95, "cubic_forces_at_classical_thermal_displacements_percent_of_harmonic": 15, "four_phonon_percent_of_heat_carrying_phonons_scattering": 9, "tunnelling_percent_of_conductivity": 0}, "ground_state": {"method": "r²SCAN", "program": "dft", "energy_above_hull_meV_per_atom": 0, "magnetic_order": "antiferromagnetic"}, "notes_on_the_results": {"notes": ["The conductivity would be 12% higher without four-phonon scattering, and 5% lower in the relaxation-time approximation.", "Our own correction for the longest sound waves, which phono3py's mesh samples poorly, gives 8% of the conductivity.", "A separate calculation of its harmonic spectrum, by frozen waves, found no imaginary mode at its own wavevectors."]}, "run_times": {"this_property": ["Drawing of randomly displaced supercells: 1 s on 4 vCPUs (Intel Xeon).", "r²SCAN single point, 82 runs (spin-polarised): from 27 s (16 atoms, 4×4×4 k-mesh) to 4.3 min (28 atoms, 70 k-points) on 16 vCPUs, summing to 1.8 h.", "phono3py and FourPhonon, phonon Boltzmann transport with three-phonon scattering and randomly sampled four-phonon processes, after a fit of force constants to given forces (2 atoms, 10,051 three-phonon q-points): 7.6 min on 16 vCPUs (AMD EPYC).", "Together these used 30 vCPU-hours."]}}